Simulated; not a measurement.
{"formula": "SrZnAsH", "space_group": "P3m1", "property": "spin–orbit splittings at the band edges", "method": {"name": "r²SCAN with spin–orbit coupling", "program": "dft", "known_error": "In our tests on 11 semiconductors with no atom heavier than tellurium, r²SCAN's split-off energies were typically 5% under the measured ones (in Carrier and Wei, arXiv:cond-mat/0403409), while its gaps are usually too narrow, and its spin splittings have had only one test against measurement (Sakano et al., arXiv:1205.3005)."}, "notes": ["The bands, and so the gap, were made self-consistent with spin–orbit coupling, with no atom moved.", "The remaining notes are on the crystal's structure and ground state.", "The gap in r²SCAN is typically 20 to 30% too narrow, by our tests."], "values": {"r²SCAN_gap_without_the_coupling_eV": 1.66, "r²SCAN_gap_with_the_coupling_eV": 1.63, "valence_top_at": "A", "conduction_bottom_at": "Γ", "valence_split_off_energy_eV": 0.23, "valence_spin_splitting_meV": 0, "valence_spin_splitting_coefficient_α_eV_Å": 0.2, "conduction_spin_splitting_meV": 0, "conduction_spin_splitting_coefficient_α_eV_Å": 0.08}, "structure": {"cell": {"a": 4.209, "c": 4.834}, "sites": [["Sr", "1a", 0, 0, 0], ["Zn", "1b", "1/3", "2/3", 0.4469], ["As", "1c", "2/3", "1/3", 0.5597], ["H", "1b", "1/3", "2/3", 0.0929]], "relaxed_in": "r²SCAN", "starting_structure": "a calculated one from the Alexandria database"}, "ground_state": {"method": "r²SCAN", "program": "dft", "energy_above_hull_meV_per_atom": 0, "magnetic_order": "none"}, "notes_on_the_results": {"notes": ["Without the coupling, the valence edge at A has three levels within 184 meV. With it, the second pair of levels there lies 133 meV lower than the first, and the third 333 meV lower. That fits one threefold level which the crystal field has split, with a split-off energy of 231 meV, though the levels' orbitals weren't examined.", "Without the coupling, the conduction edge isn't a threefold level that lies clear of the other bands, so it gets no split-off energy.", "Spins at the valence edge: the band's two branches lie within 1 meV of each other. Near A they part by 2αk, with a linear coefficient α of 0.20 eV Å across [0 0 1] and next to nothing along it. The spins circle round the point at right angles to k, in Rashba's pattern. Their component along any one axis makes up at most 50% of their squared length, with each direction of k weighted by its splitting squared. Rashba's pattern makes up 100% of the spins' squared length, with the same weights.", "Spins at the conduction edge: the band's two branches lie within 1 meV of each other. Near Γ they part by 2αk, with a linear coefficient α of 0.08 eV Å across [0 0 1] and next to nothing along it. The spins circle round the point at right angles to k, in Rashba's pattern. Their component along any one axis makes up at most 50% of their squared length, with each direction of k weighted by its splitting squared. Rashba's pattern makes up 100% of the spins' squared length, with the same weights."]}, "run_times": {"this_property": ["r²SCAN+SOC single point with band energies (4 atoms, 144 k-points, with a search for the band edges over many further k-points): 15 s on 4 vCPUs (Intel Xeon)."]}}